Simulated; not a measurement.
{"formula": "KTiF4", "space_group": "Pnma", "property": "magnetic ground state among collinear orders", "method": {"name": "r²SCAN+U (U = 1.4 eV on Ti)", "program": "dft", "known_error": "On oxides and halides with a U in our tests, it told rightly whether a magnet has a net moment or is an antiferromagnet in 158 of 184, missed measured ordered moments by 0.3 μB on average, and gave an order to 10 of 11 that really have none. Its competing phases and elements may have used any of our builds. Put on one zero, their energies agreed within 0.13 meV per atom in nine of ten, but about one magnetic run in fifty ended in another state."}, "notes": ["The moments are spins alone, and a site's is that within a sphere whose radius is about 0.4 of its atom's shortest bond.", "In our tests on five chlorides and bromides, the gap in r²SCAN with a U was up to 1.5 eV too narrow. We have tested no fluoride, whose gap may be several eV too narrow.", "A U can give moments to a compound with one d electron that really has none, as it does the metal SrVO₃, and VO₂, whose ions really pair."], "caution": "Some of these results are doubtful; see the notes after them.", "values": {"magnetic_order": "antiferromagnetic", "kind_of_order_is_decided_in_this_method": true, "net_moment_μB_per_formula_unit": 0.0, "site_moments_μB": {"Ti": [0.7, -0.7]}, "list_of_orders": [{"order": "the ground state's order (spins opposed in all of the Ti–Ti pairs at 3.85 Å, all at 3.89 Å, all at 3.97 Å and all at 6.30 Å)", "energy_meV_per_magnetic_atom": -8.3}, {"order": "spins opposed in all of the Ti–Ti pairs at 3.85 Å, all at 3.89 Å, all at 3.97 Å and none at 6.30 Å", "energy_meV_per_magnetic_atom": -8.3}, {"order": "spins opposed in half of the Ti–Ti pairs at 3.85 Å, half at 3.89 Å, all at 3.97 Å and half at 6.30 Å", "energy_meV_per_magnetic_atom": -6.5}, {"order": "spins opposed in 3/4 of the Ti–Ti pairs at 3.85 Å, 3/4 at 3.89 Å, 3/4 at 3.97 Å and 3/4 at 6.30 Å", "energy_meV_per_magnetic_atom": -6.2}, {"order": "parallel spins", "energy_meV_per_magnetic_atom": 0}]}, "structure": {"cell": {"a": 12.112, "b": 7.733, "c": 7.941}, "sites": [["K", "4c", 0.0102, 0.25, 0.1227], ["K", "4c", 0.0317, 0.25, 0.625], ["Ti", "8d", 0.2463, 0.5012, 0.3733], ["F", "4c", 0.2854, 0.25, 0.3259], ["F", "4c", 0.2965, 0.25, 0.9203], ["F", "8d", 0.0929, 0.0491, 0.3602], ["F", "8d", 0.1008, 0.0526, 0.8886], ["F", "8d", 0.2434, 0.0541, 0.6233]], "relaxed_in": "r²SCAN+U (U = 1.4 eV on Ti)", "starting_structure": "a calculated one from the Materials Project"}, "ground_state": {"method": "r²SCAN+U", "program": "dft", "energy_above_hull_meV_per_atom": 0}, "notes_on_the_results": {"notes": ["By their coarse meshes of k-points, the list's energies can be several meV off.", "Spins are opposed in all of the Ti–Ti pairs at 3.85 Å and in all at 3.89 Å. The spins form (011) layers 1.4 Å apart, two up and two down. The pairs that F bridges at over 140° are Ti–F–Ti at 3.85 to 3.97 Å (143 to 156°), all opposed.", "This is the lowest state found from 36 collinear starts. The list's distances and energies, per Ti, are from rougher runs with fewer k-points, on the structure relaxed from parallel spins. With the full k-points, and relaxed only where that promised a gain, this state lies 8.3 meV per Ti below parallel spins. Relaxing this order promised next to no gain, so its structure is the one to which the parallel start relaxed. In rougher runs, whose k-points may differ, another magnetic order lies only 1.8 meV per Ti above the one that is given, and has a gap in r²SCAN+U that is about 0.3 eV narrower. The list leaves out further states, from −6.2 up.", "The electrons with a U may settle in several states, and this is the lowest that a search found in this cell."]}}